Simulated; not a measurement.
{"formula": "CdSe", "space_group": "F-43m", "property": "relaxed structure and ground state", "method": {"name": "r²SCANh", "program": "dft", "in_general": "The crystal is relaxed with density functional theory in a plane-wave PAW code, using r²SCANh, a hybrid of r²SCAN with a tenth of exact exchange, with spin. DFT starts from a learned potential's guess (PET-MAD or PET-OMat) where that lies near the starting structure, and from the starting structure too where the guess goes far. A few collinear magnetic orders are tried wherever a moment survives, and the relaxation keeps the starting symmetry unless such an order lowers it. All this is at 0 K, for perfectly ordered crystals, without zero-point energy, spin–orbit coupling, a Hubbard U or long-range dispersion forces. Here r²SCAN relaxes each crystal first and searches its magnetic orders. r²SCANh then relaxes it again on a coarser k-mesh, and its energy is corrected to the usual mesh by the change that r²SCAN shows between the two. That leaves an error of about 2 meV per atom in an insulator, and up to 20 in a metal. Where both functionals give a crystal no moments and a gap of over 0.15 eV, and r²SCAN shows that the coarser mesh displaces its structure, that is corrected in the same way."}, "structure": {"cell": {"a": 6.125}, "sites": [["Cd", "4a", 0, 0, 0], ["Se", "4c", 0.25, 0.25, 0.25]], "relaxed_in": "r²SCANh", "starting_structure": "a calculated one from the Materials Project", "before_relaxation": {"space_group": "F-43m", "cell": {"a": 6.141}, "sites": [["Cd", "4a", 0, 0, 0], ["Se", "4c", 0.25, 0.25, 0.25]]}}, "values": {"volume_Å3_per_atom": 28.72, "density_g_per_cm3": 5.53, "formation_energy_eV_per_atom": -0.807, "band_gap_eV": 1.56, "least_direct_gap_eV": 1.56, "magnetic_order": "none"}, "notes_on_the_results": {"notes": ["Relaxed CdSe: space group F-43m, 2 atoms in the primitive cell, 28.72 Å³ per atom, 5.53 g/cm³", "Neighbours: Cd has 4 Se at 2.65 Å [CdSe₄ tetrahedron]. Se has 4 Cd at 2.65 Å.", "Formation energy: −0.807 eV per atom, from hcp Cd (space group P6_3/mmc) and trigonal Se (space group P3_121).", "Magnetism: no moments.", "r²SCAN had relaxed the crystal to 28.86 Å³ per atom.", "Band gap (r²SCANh): 1.56 eV, direct, at Γ. On this structure r²SCAN's gap is 1.05 eV, and direct."]}, "run_times": {"this_calculation": ["r²SCAN single point, 4 runs (2 atoms): from 3 s (5×5×5 k-mesh) to 15 s (6×6×6 k-mesh, spin-polarised) on 4 vCPUs, summing to 28 s.", "r²SCAN relaxation (2 atoms, 6×6×6 k-mesh, 3 steps): 5 s on 4 vCPUs (Intel Xeon).", "r²SCANh relaxation (2 atoms, 5×5×5 k-mesh, 4 steps): 6 s on 16 vCPUs (AMD EPYC).", "r²SCAN single point with band energies, 2 runs (2 atoms, 6×6×6 k-mesh): 3 s (bands at 45 k-points) and 3 s (bands at 2 k-points) on 4 vCPUs (AMD EPYC).", "r²SCANh single point with band energies (2 atoms, 7×7×7 k-mesh, bands at 1 k-point): 8 s on 16 vCPUs (AMD EPYC).", "Together these used 6.3 vCPU-minutes."]}}